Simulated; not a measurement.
{"formula": "LaMnCoC2", "space_group": "I-4m2", "property": "magnetocrystalline anisotropy and orbital moments", "method": {"name": "r²SCAN with spin–orbit coupling, in the projected form, by second variation, summed by tetrahedra", "program": "dft", "known_error": "On 20 ferromagnetic metals in our tests, given their measured structures and orders, it had the measured easy direction for 16 and the anisotropy constant within a factor of two for 10, but another order can reverse its sign. r²SCAN has no unique form for spins that can tilt. On 60 random magnets with small cells, in the DFT code but with smearing, older PAW data and coarser k-meshes, the spin–orbit part in its multicollinear form, which we trust less, differed from the projected form's by a median of 21%, and had the other sign for 6. In the projected form, second variation came within 10% of self-consistent runs for 56 of the 58 of those that had both."}, "notes": ["The anisotropy is for 0 K, and includes the dipolar energy. We haven't tested the orbital moments against measurements.", "The remaining notes are on the crystal's structure and ground state.", "r²SCAN puts the magnetic metals Cr, Fe and Co too low in energy beside many of their compounds, so one that has been made can seem unstable, most of all where that element is among its competing phases.", "r²SCAN can give a metal moments that are too large, or that the real one lacks, and can choose the wrong order."], "caution": "The crystal's structure or ground state is in some doubt; see the notes after the results.", "values": {"anisotropy_constant_MJ_per_m3": 0.54, "anisotropy_energy_meV_per_magnetic_atom": 0.21, "easy_axis": "c", "direction_is_clear_of_the_k_point_error": true, "orbital_moments_μB": {"spins along c": {"Mn": 0.004, "Co": 0.006}, "spins along a": {"Mn": 0.023, "Co": -0.001}}}, "structure": {"cell": {"a": 3.419, "c": 10.74}, "sites": [["La", "2a", 0, 0, 0], ["Mn", "2c", 0, 0.5, 0.25], ["Co", "2d", 0, 0.5, 0.75], ["C", "4e", 0, 0, 0.3406]], "relaxed_in": "r²SCAN", "starting_structure": "a guess, made by putting other elements into a known structure and scaling its cell"}, "ground_state": {"method": "r²SCAN", "program": "dft", "energy_above_hull_meV_per_atom": 127, "magnetic_order": "antiferromagnetic"}, "notes_on_the_results": {"notes": ["In the calculated order, spins are parallel out to 4.83 Å, and opposed in all of the Mn–Mn pairs at 5.89 Å and in none at 6.84 Å. The real crystal's pattern can be another.", "Spin–orbit coupling is added to the collinear state by second variation. In r²SCAN the spin moments within atomic spheres are Mn ±1.82, Co ±0.31, C ±0.11 μB. The magnetic atoms are taken to be those of Mn.", "The easy axis is c. Spins at right angles to it, along a, cost 0.212 meV per magnetic atom more, so K = 0.54 MJ/m³, to within about 0.03 from the k-points and how they are summed.", "In meV per magnetic atom, the energy along a less that along c is made of +0.205 from spin–orbit coupling in second variation with smearing, +0.018 from removing the smearing and −0.011 from the dipolar fields between the atoms (without a sample's shape). Half the change in each element's spin–orbit energy is La +0.055, Mn +0.228, Co −0.082, C +0.001. That splits what two elements cause together equally between them, and would add up to the first part if second order were exact.", "Orbital moments are means over a site's atoms, projected on orthogonalised (Löwdin) atomic orbitals, in second variation, and positive where parallel to the atom's spin.", "The dipolar part is summed over the spin density of the run without spin–orbit coupling. It leaves out each atom's field on itself, taking an atom to be all the points that lie nearest to it. With touching spheres as the atoms, it would be −0.005 meV per magnetic atom, in place of −0.011.", "In its projected form, r²SCAN sees the spin density only along the direction that is being tested, so a tilt of the spins away from that direction has no exchange field.", "The finest k-mesh has 2,304 points. The directions' energies are summed on it by tetrahedra, which have no smearing but converge more slowly with the k-mesh. The density, the spin and orbital moments and the elements' shares have a Gaussian smearing of 0.1 eV. The PAW data and the cutoff, of 561 eV, are the defaults of the DFT code.", "The remaining notes are on the crystal's structure and ground state.", "The crystal's relaxation moved far from the starting structure."]}, "run_times": {"this_property": ["r²SCAN single point (10 atoms, 288 k-points, spin-polarised): 24 s on 4 vCPUs (Intel Xeon).", "NumPy and SciPy, dipolar sum over the spin density: 4 s on 4 vCPUs (Intel Xeon).", "r²SCAN single point with force-theorem magnetic anisotropy, continued from the converged state (10 atoms, 288 k-points, 2,304-point k-mesh for the non-self-consistent bands, spin-polarised): 5.2 min on 4 vCPUs (Intel Xeon).", "Together these used 23 vCPU-minutes."]}}